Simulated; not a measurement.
{"formula": "HoS", "space_group": "Fm-3m", "property": "optical response and colour of a metal", "method": {"name": "r²SCAN", "program": "our DFT code", "known_error": "In our tests on 21 metals, its reflectance near 633 nm missed the measured one by 4 percentage points in the median, but by 19 to 28 in copper, TiN and AuAl₂, and in an earlier test by 38 in VN."}, "notes": ["The spectrum is that of independent particles, without local fields or spin–orbit coupling. The free electrons' damping isn't calculated, but taken as 0.1 eV. The transitions between bands are smeared by 0.1 eV, and their lifetimes, which would smooth peaks and dips, are left out.", "A reflectance is a flat surface's at normal incidence, and the colour is that of its mirror reflection in daylight. They and ε are means over polarisations. The film is free-standing and has that mean ε, and the sunlight is AM1.5G. The sphere is far smaller than the wavelength, and a value for a range is a mean over photon energy.", "The 4f electrons of Ho are held in the core, so every transition from or to them is missing.", "The lowest plasmon is taken as the first energy at which ε₁ rises through zero with an ε₂ under 2, or under 5 if that zero is sharp. The strongest peak of energy loss can lie far higher.", "The remaining notes are on the crystal's structure and ground state.", "Ho is calculated as trivalent, with its 4f electrons held in the core, so their moment and levels are left out. Its PAW file is pslibrary's, regenerated with an added f projector that was set by agreement with VASP."], "structure": {"cell": {"a": 5.47}, "sites": [["Ho", "4a", 0, 0, 0], ["S", "4b", 0.5, 0.5, 0.5]], "relaxed_in": "r²SCAN", "starting_structure": "a measured one from the Crystallography Open Database"}, "values": {"unscreened_plasma_energy_of_free_electrons_eV": 7.21, "lowest_plasmon_eV": 3.16, "interband_onset_eV": null, "width_of_clear_window_above_plasmon_eV": 0.0, "reflectance_percent": {"450 nm": 52, "550 nm": 82, "633 nm": 89, "650 nm": 89}, "permittivity_at_633_nm": {"ε1": -8.8, "ε2": 1.8}, "interband_ε2": {"0.5 eV": 5.0, "0.75 eV": 2.1, "1 eV": 1.4, "1.25 eV": 1.4, "1.5 eV": 1.2, "2 eV": 1.1, "3 eV": 1.2, "5 eV": 2.7}, "plasmonic_quality_−ε1/ε2_at_633_nm": 4.9, "colour_CIELAB": {"L*": 92, "a*": -5, "b*": 25, "C*": 25}, "sunlight_absorbed_by_an_opaque_piece_percent": 18, "daylight_through_a_10_nm_film_percent": 75, "absorption_of_a_small_sphere_in_water_um2_per_um3": {"400 to 700 nm": 70, "700 to 1350 nm": 1.6}, "mean_interband_ε2_from_800_to_2500_nm": 1.9}, "ground_state": {"method": "r²SCAN", "program": "our DFT code", "energy_above_hull_meV_per_atom": 0, "magnetic_order_without_4f_moments": "none"}, "notes_on_the_results": {"notes": ["With the transitions between bands, the lowest plasmon lies at 3.16 eV, where the mean ε₁ rises through zero and ε₂, with the free electrons' part, is 1.4.", "Up to 8 eV, the mean ε₂ of the transitions between bands has a local peak of 1.2 at 3.0 eV. It is already over 1 at 0.3 eV, the lowest energy that is looked at, so no onset is given. But it falls under 1 higher up. Counting only energies below 5 eV, it stays there longest from 3.52 eV, and that stretch ends at 4.20 eV. It is over 1 at the plasmon, so no clear window, in which it would stay under 1, opens there.", "Between 0.5 and 5 eV, a small sphere of it in water absorbs with its most prominent peak at 2.47 eV, where its cross-section for each volume is 194 μm² per μm³ and ε is −3.5 + 1.4i. The sphere's plasmon needs ε₁ near −3.5 and a small ε₂."]}, "run_times": {"this_property": ["Our DFT code, r²SCAN single point with independent-particle optics (2 atoms, 11×11×11 k-mesh, 18 empty bands): 9 s on 4 vCPUs (AMD EPYC)."]}}